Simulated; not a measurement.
{"material": "monolayer MoSSe (S side down) on ZrSiS", "family": "contacts to monolayer semiconductors", "design": {"channel": "S-down-MoSSe", "contact": "ZrSiS", "face": null}, "system": "monolayer MoSSe (S side down) on ZrSiS", "channel": "MoSSe (S side down)", "contact": "ZrSiS", "contact_structure": "ZrSiS type", "contact_face": "(001)", "method": "One unstrained sheet on a slab of the contact, relaxed in r²SCAN+rVV10 by our DFT code, with 0.1 eV of Gaussian smearing, from a structure that the learned potential PET-MAD had chosen and relaxed. The free sheet's HSE06 band edges, with spin–orbit shifts from r²SCAN in VASP, are placed by the electrostatic potential at the sheet's innermost atoms. The values are the cells' weighted mean.", "check_against_measurements": {"summary": "Against published spectra of 18 monolayers on clean conductors (such as those of Bruix et al.), hole barriers were 0.20 eV off (root mean square, and 0.64 at worst), and the change from one channel to another 0.13 eV off, while three monolayer transistors' electron barriers (Xing et al. and Liu et al.) were 0.16 to 0.63 eV under the calculated ones. The change from one contact to another is much less sure: in those spectra it was 0.23 eV off, no better than predicting no change (0.20), and in devices, mostly of thicker flakes that were calculated as one sheet, it was 0.34 eV off against 0.42, a gain that rests on one laboratory's series, with only 5 of 14 large calculated changes measured at half their size or more. One more measured contact gave no result, as its relaxation didn't settle. A later comparison, with one spectrum each of MoSSe, WSSe, PtTe₂, phosphorene, arsenene and PbI₂ (such as that of Sakano et al.), was worse: their hole barriers were 0.38 eV off (0.73 for phosphorene), and a change of channel 0.41 eV, against 0.73 for predicting none. Beyond those, only the dichalcogenides of Mo and W, PtSe₂, InSe and GaSe were compared. The other properties, the metallic compounds and most of the other contacts weren't.", "properties": {"electron barrier": {"bar": "missed, with an error of 0.23 eV in a change of contact in spectra, against 0.20 for predicting no change, though it met the bar in devices and, over all the spectra, for a change of channel", "least_change_taken_as_resolved": "0.45 eV"}, "hole barrier": {"bar": "missed, with an error of 0.23 eV in a change of contact in spectra, against 0.20 for predicting no change, though it met the bar in devices and, over all the spectra, for a change of channel", "least_change_taken_as_resolved": "0.45 eV"}}, "failed": {"a barrier's change between two contacts, against spectra": "an error in a change of 0.23 eV, against a bar of 0.40 and 0.20 for predicting no change, though it beat that against devices"}}, "limits": "This is an ideal, clean and static contact to an undoped sheet, unlike a metal that is evaporated straight onto one. The free sheet's edges are moved rigidly, which leaves out the contact's screening of the gap and the mixing of their states. Barriers read from transistors can be far lower. Only pure Fe, Co and Ni have spin, and no charge density wave is looked for, though a contact's free top layer can relax into one. The sheet can shift one thin slab's work function by up to about 0.3 eV.", "notes": ["its edges are moved with the potential at its middle, so once carriers enter a band that lies on one side, the barriers can be off by about 0.3 eV"], "definitions": "The electron barrier is the sheet's conduction edge less the Fermi level, and the hole barrier the Fermi level less its valence edge. The spacing is between the two facing planes of atoms. The work of separation parts the two without letting either relax.", "free_sheet": {"structure": "Janus 2H", "lattice_A": [3.237, 3.237], "ionisation_energy_eV": 6.376, "electron_affinity_eV": 4.429}, "values": {"electron_barrier_eV": 0.56, "hole_barrier_eV": 1.388, "work_function_of_slab_underside_eV": 4.863, "vacuum_level_change_on_adding_sheet_eV": -0.607, "rigid_work_of_separation_J_per_m2": 0.298, "spacing_between_outer_planes_A": 3.264}, "cells": [{"contact_thickness": "2 layers", "contact_strains": [0.0413, 0.0082], "area_A2": 145.16, "weight": 1, "values": {"electron_barrier_eV": 0.56, "hole_barrier_eV": 1.388, "work_function_of_slab_underside_eV": 4.863, "vacuum_level_change_on_adding_sheet_eV": -0.607, "rigid_work_of_separation_J_per_m2": 0.298, "spacing_between_outer_planes_A": 3.264}, "largest_force_eV_per_A": 0.02, "structure_from_learned_potential": {"cell_A": [[-3.237, 11.212, 0.0], [-12.947, 0.0, 0.0], [0.0, 0.0, 34.701]], "symbols": ["Mo", "S", "Se", "Mo", "S", "Se", "Mo", "S", "Se", "Mo", "S", "Se", "Mo", "S", "Se", "Mo", "S", "Se", "Mo", "S", "Se", "Mo", "S", "Se", "Mo", "S", "Se", "Mo", "S", "Se", "Mo", "S", "Se", "Mo", "S", "Se", "Mo", "S", "Se", "Mo", "S", "Se", "Mo", "S", "Se", "Mo", "S", "Se", "S", "S", "S", "S", "S", "S", "S", "S", "S", "S", "S", "Zr", "Zr", "Zr", "Zr", "Zr", "Zr", "Zr", "Zr", "Zr", "Zr", "Zr", "Si", "Si", "Si", "Si", "Si", "Si", "Si", "Si", "Si", "Si", "Si", "Si", "Si", "Si", "Si", "Si", "Si", "Si", "Si", "Si", "Si", "Si", "Zr", "Zr", "Zr", "Zr", "Zr", "Zr", "Zr", "Zr", "Zr", "Zr", "Zr", "S", "S", "S", "S", "S", "S", "S", "S", "S", "S", "S", "S", "S", "S", "S", "S", "S", "S", "S", "S", "S", "S", "Zr", "Zr", "Zr", "Zr", "Zr", "Zr", "Zr", "Zr", "Zr", "Zr", "Zr", "Si", "Si", "Si", "Si", "Si", "Si", "Si", "Si", "Si", "Si", "Si", "Si", "Si", "Si", "Si", "Si", "Si", "Si", "Si", "Si", "Si", "Si", "Zr", "Zr", "Zr", "Zr", "Zr", "Zr", "Zr", "Zr", "Zr", "Zr", "Zr", "S", "S", "S", "S", "S", "S", "S", "S", "S", "S", "S"], "positions_A": [[-16.671, 6.883, 25.959], [-16.668, 8.756, 24.426], [-16.674, 8.749, 27.644], [-18.291, 9.687, 25.964], [-18.299, 11.56, 24.429], [-18.287, 11.554, 27.646], [-19.911, 12.49, 25.975], [-19.926, 14.362, 24.441], [-19.898, 14.36, 27.653], [-21.531, 15.292, 25.99], [-21.549, 17.16, 24.457], [-21.512, 17.166, 27.663], [-13.434, 6.888, 25.984], [-13.413, 8.766, 24.468], [-13.448, 8.753, 27.671], [-15.052, 9.689, 25.974], [-15.03, 11.564, 24.455], [-15.066, 11.554, 27.66], [-16.671, 12.49, 25.965], [-16.651, 14.363, 24.442], [-16.683, 14.355, 27.651], [-18.29, 15.293, 25.96], [-18.276, 17.164, 24.43], [-18.298, 17.158, 27.646], [-10.196, 6.887, 26.015], [-10.199, 8.751, 24.483], [-10.2, 8.756, 27.701], [-11.813, 9.692, 26.011], [-11.814, 11.562, 24.481], [-11.823, 11.559, 27.698], [-13.432, 12.496, 26.003], [-13.426, 14.372, 24.48], [-13.445, 14.362, 27.691], [-15.052, 15.299, 25.994], [-15.037, 17.177, 24.475], [-15.065, 17.164, 27.682], [-6.966, 6.882, 26.003], [-6.984, 8.744, 24.472], [-6.945, 8.758, 27.674], [-8.585, 9.684, 26.012], [-8.598, 11.543, 24.481], [-8.566, 11.56, 27.684], [-10.202, 12.487, 26.017], [-10.21, 14.346, 24.486], [-10.189, 14.362, 27.693], [-11.817, 15.293, 26.018], [-11.822, 17.153, 24.485], [-11.812, 17.165, 27.699], [-6.173, 9.174, 21.112], [-4.112, 6.111, 21.118], [-2.057, 3.054, 21.121], [0.0, -0.005, 21.114], [-11.176, 10.186, 21.124], [-9.121, 7.139, 21.121], [-7.061, 4.087, 21.111], [-4.998, 1.028, 21.108], [-14.122, 8.144, 21.11], [-12.06, 5.079, 21.112], [-9.998, 2.022, 21.118], [-6.616, 6.624, 20.196], [-4.555, 3.566, 20.199], [-2.496, 0.508, 20.204], [-3.673, 8.662, 20.205], [-11.616, 7.642, 20.197], [-9.557, 4.584, 20.197], [-7.499, 1.526, 20.197], [-8.677, 9.682, 20.196], [-1.613, 5.603, 20.203], [-12.5, 2.545, 20.198], [-13.676, 10.699, 20.196], [-5.146, 7.645, 18.048], [-3.086, 4.587, 18.048], [-1.028, 1.528, 18.047], [-15.152, 9.682, 18.047], [-10.149, 8.664, 18.046], [-8.089, 5.606, 18.046], [-6.03, 2.549, 18.046], [-7.206, 10.703, 18.047], [-13.092, 6.624, 18.047], [-11.032, 3.566, 18.046], [-8.972, 0.508, 18.046], [-7.65, 8.152, 18.055], [-5.59, 5.094, 18.055], [-3.53, 2.036, 18.055], [-4.707, 10.19, 18.056], [-12.651, 9.17, 18.055], [-10.592, 6.112, 18.055], [-8.532, 3.055, 18.055], [-9.71, 11.21, 18.055], [-2.648, 7.132, 18.056], [-13.535, 4.074, 18.055], [-11.475, 1.016, 18.055], [-6.179, 9.174, 15.895], [-4.119, 6.116, 15.895], [-2.06, 3.058, 15.895], [0.0, 0.0, 15.895], [-11.181, 10.193, 15.895], [-9.122, 7.135, 15.895], [-7.062, 4.077, 15.895], [-5.002, 1.019, 15.895], [-14.124, 8.154, 15.895], [-12.064, 5.096, 15.895], [-10.004, 2.039, 15.895], [-6.62, 6.625, 15.037], [-4.561, 3.568, 15.037], [-2.501, 0.51, 15.037], [-3.678, 8.664, 15.037], [-11.622, 7.645, 15.037], [-9.563, 4.587, 15.037], [-7.503, 1.529, 15.037], [-8.68, 9.683, 15.037], [-1.618, 5.606, 15.037], [-12.505, 2.548, 15.037], [-13.682, 10.702, 15.037], [-6.179, 9.174, 13.086], [-4.119, 6.116, 13.086], [-2.06, 3.058, 13.086], [0.0, 0.0, 13.086], [-11.181, 10.193, 13.086], [-9.122, 7.135, 13.086], [-7.062, 4.077, 13.086], [-5.002, 1.019, 13.086], [-14.124, 8.154, 13.086], [-12.064, 5.096, 13.086], [-10.004, 2.039, 13.086], [-6.62, 6.625, 12.229], [-4.561, 3.568, 12.229], [-2.501, 0.51, 12.229], [-3.678, 8.664, 12.229], [-11.622, 7.645, 12.229], [-9.563, 4.587, 12.229], [-7.503, 1.529, 12.229], [-8.68, 9.683, 12.229], [-1.618, 5.606, 12.229], [-12.505, 2.548, 12.229], [-13.682, 10.702, 12.229], [-5.149, 7.645, 10.071], [-3.09, 4.587, 10.071], [-1.03, 1.529, 10.071], [-15.153, 9.683, 10.071], [-10.151, 8.664, 10.071], [-8.092, 5.606, 10.071], [-6.032, 2.548, 10.071], [-7.209, 10.702, 10.071], [-13.094, 6.625, 10.071], [-11.034, 3.568, 10.071], [-8.974, 0.51, 10.071], [-7.65, 8.154, 10.071], [-5.591, 5.096, 10.071], [-3.531, 2.039, 10.071], [-4.708, 10.193, 10.071], [-12.652, 9.174, 10.071], [-10.593, 6.116, 10.071], [-8.533, 3.058, 10.071], [-9.71, 11.212, 10.071], [-2.648, 7.135, 10.071], [-13.535, 4.077, 10.071], [-11.475, 1.019, 10.071], [-6.179, 9.174, 7.917], [-4.119, 6.116, 7.917], [-2.06, 3.058, 7.917], [0.0, 0.0, 7.917], [-11.181, 10.193, 7.917], [-9.122, 7.135, 7.917], [-7.062, 4.077, 7.917], [-5.002, 1.019, 7.917], [-14.124, 8.154, 7.917], [-12.064, 5.096, 7.917], [-10.004, 2.039, 7.917], [-6.62, 6.625, 7.0], [-4.561, 3.568, 7.0], [-2.501, 0.51, 7.0], [-3.678, 8.664, 7.0], [-11.622, 7.645, 7.0], [-9.563, 4.587, 7.0], [-7.503, 1.529, 7.0], [-8.68, 9.683, 7.0], [-1.618, 5.606, 7.0], [-12.505, 2.548, 7.0], [-13.682, 10.702, 7.0]]}, "structure_after_dft": {"cell_A": [[-3.237, 11.212, 0.0], [-12.947, 0.0, 0.0], [0.0, 0.0, 34.701]], "symbols": ["Mo", "S", "Se", "Mo", "S", "Se", "Mo", "S", "Se", "Mo", "S", "Se", "Mo", "S", "Se", "Mo", "S", "Se", "Mo", "S", "Se", "Mo", "S", "Se", "Mo", "S", "Se", "Mo", "S", "Se", "Mo", "S", "Se", "Mo", "S", "Se", "Mo", "S", "Se", "Mo", "S", "Se", "Mo", "S", "Se", "Mo", "S", "Se", "S", "S", "S", "S", "S", "S", "S", "S", "S", "S", "S", "Zr", "Zr", "Zr", "Zr", "Zr", "Zr", "Zr", "Zr", "Zr", "Zr", "Zr", "Si", "Si", "Si", "Si", "Si", "Si", "Si", "Si", "Si", "Si", "Si", "Si", "Si", "Si", "Si", "Si", "Si", "Si", "Si", "Si", "Si", "Si", "Zr", "Zr", "Zr", "Zr", "Zr", "Zr", "Zr", "Zr", "Zr", "Zr", "Zr", "S", "S", "S", "S", "S", "S", "S", "S", "S", "S", "S", "S", "S", "S", "S", "S", "S", "S", "S", "S", "S", "S", "Zr", "Zr", "Zr", "Zr", "Zr", "Zr", "Zr", "Zr", "Zr", "Zr", "Zr", "Si", "Si", "Si", "Si", "Si", "Si", "Si", "Si", "Si", "Si", "Si", "Si", "Si", "Si", "Si", "Si", "Si", "Si", "Si", "Si", "Si", "Si", "Zr", "Zr", "Zr", "Zr", "Zr", "Zr", "Zr", "Zr", "Zr", "Zr", "Zr", "S", "S", "S", "S", "S", "S", "S", "S", "S", "S", "S"], "positions_A": [[-16.671, 6.884, 25.888], [-16.668, 8.758, 24.361], [-16.67, 8.752, 27.578], [-18.292, 9.688, 25.896], [-18.299, 11.56, 24.366], [-18.281, 11.557, 27.583], [-19.911, 12.491, 25.91], [-19.928, 14.361, 24.379], [-19.892, 14.363, 27.594], [-21.529, 15.294, 25.928], [-21.553, 17.159, 24.399], [-21.505, 17.168, 27.61], [-13.429, 6.894, 25.919], [-13.404, 8.772, 24.409], [-13.451, 8.756, 27.618], [-15.047, 9.694, 25.904], [-15.021, 11.571, 24.393], [-15.068, 11.556, 27.604], [-16.666, 12.494, 25.893], [-16.645, 14.37, 24.377], [-16.683, 14.357, 27.591], [-18.286, 15.295, 25.887], [-18.273, 17.17, 24.365], [-18.296, 17.159, 27.582], [-10.193, 6.89, 25.962], [-10.195, 8.754, 24.434], [-10.198, 8.759, 27.653], [-11.811, 9.696, 25.956], [-11.808, 11.566, 24.431], [-11.823, 11.563, 27.649], [-13.43, 12.501, 25.946], [-13.42, 14.376, 24.427], [-13.446, 14.366, 27.641], [-15.048, 15.305, 25.933], [-15.03, 17.182, 24.421], [-15.068, 17.168, 27.631], [-6.963, 6.884, 25.946], [-6.989, 8.743, 24.418], [-6.938, 8.76, 27.627], [-8.58, 9.686, 25.96], [-8.601, 11.541, 24.432], [-8.559, 11.564, 27.64], [-10.196, 12.49, 25.965], [-10.21, 14.345, 24.436], [-10.182, 14.366, 27.647], [-11.813, 15.296, 25.964], [-11.82, 17.154, 24.436], [-11.808, 17.168, 27.652], [-6.173, 9.182, 21.135], [-4.114, 6.118, 21.142], [-2.06, 3.058, 21.145], [-0.006, -0.004, 21.141], [-11.181, 10.186, 21.15], [-9.125, 7.147, 21.149], [-7.066, 4.099, 21.141], [-5.002, 1.038, 21.134], [-14.128, 8.141, 21.135], [-12.063, 5.073, 21.135], [-10.001, 2.017, 21.143], [-6.621, 6.629, 20.216], [-4.56, 3.572, 20.22], [-2.501, 0.512, 20.223], [-3.678, 8.662, 20.224], [-11.622, 7.643, 20.217], [-9.563, 4.586, 20.217], [-7.505, 1.528, 20.216], [-8.682, 9.684, 20.215], [-1.619, 5.602, 20.222], [-12.506, 2.544, 20.219], [-13.682, 10.699, 20.217], [-5.148, 7.645, 18.069], [-3.089, 4.587, 18.069], [-1.031, 1.528, 18.069], [-15.154, 9.682, 18.069], [-10.152, 8.664, 18.069], [-8.093, 5.607, 18.069], [-6.033, 2.55, 18.069], [-7.209, 10.704, 18.069], [-13.094, 6.623, 18.069], [-11.034, 3.565, 18.069], [-8.974, 0.508, 18.069], [-7.65, 8.155, 18.076], [-5.59, 5.098, 18.076], [-3.53, 2.04, 18.076], [-4.708, 10.193, 18.076], [-12.653, 9.172, 18.076], [-10.593, 6.115, 18.077], [-8.533, 3.058, 18.077], [-9.71, 11.213, 18.076], [-2.648, 7.134, 18.076], [-13.536, 4.076, 18.076], [-11.476, 1.018, 18.076], [-6.179, 9.174, 15.902], [-4.119, 6.116, 15.902], [-2.06, 3.058, 15.902], [0.0, 0.0, 15.902], [-11.181, 10.193, 15.902], [-9.122, 7.135, 15.902], [-7.062, 4.077, 15.902], [-5.002, 1.019, 15.902], [-14.124, 8.154, 15.902], [-12.064, 5.096, 15.902], [-10.004, 2.039, 15.902], [-6.62, 6.625, 15.061], [-4.561, 3.568, 15.061], [-2.501, 0.51, 15.061], [-3.678, 8.664, 15.061], [-11.622, 7.645, 15.061], [-9.563, 4.587, 15.061], [-7.503, 1.529, 15.061], [-8.68, 9.683, 15.061], [-1.618, 5.606, 15.061], [-12.505, 2.548, 15.061], [-13.682, 10.702, 15.061], [-6.179, 9.174, 13.109], [-4.119, 6.116, 13.109], [-2.06, 3.058, 13.109], [0.0, 0.0, 13.109], [-11.181, 10.193, 13.109], [-9.122, 7.135, 13.109], [-7.062, 4.077, 13.109], [-5.002, 1.019, 13.109], [-14.124, 8.154, 13.109], [-12.064, 5.096, 13.109], [-10.004, 2.039, 13.109], [-6.62, 6.625, 12.268], [-4.561, 3.568, 12.268], [-2.501, 0.51, 12.268], [-3.678, 8.664, 12.268], [-11.622, 7.645, 12.268], [-9.563, 4.587, 12.268], [-7.503, 1.529, 12.268], [-8.68, 9.683, 12.268], [-1.618, 5.606, 12.268], [-12.505, 2.548, 12.268], [-13.682, 10.702, 12.268], [-5.149, 7.645, 10.098], [-3.09, 4.587, 10.098], [-1.03, 1.529, 10.098], [-15.153, 9.683, 10.098], [-10.151, 8.664, 10.098], [-8.092, 5.606, 10.098], [-6.032, 2.548, 10.098], [-7.209, 10.702, 10.098], [-13.094, 6.625, 10.098], [-11.034, 3.568, 10.098], [-8.974, 0.51, 10.098], [-7.65, 8.154, 10.098], [-5.591, 5.096, 10.098], [-3.531, 2.039, 10.098], [-4.708, 10.193, 10.098], [-12.652, 9.174, 10.098], [-10.593, 6.116, 10.098], [-8.533, 3.058, 10.098], [-9.71, 11.212, 10.098], [-2.648, 7.135, 10.098], [-13.535, 4.077, 10.098], [-11.475, 1.019, 10.098], [-6.179, 9.174, 7.95], [-4.119, 6.116, 7.95], [-2.06, 3.058, 7.95], [0.0, 0.0, 7.95], [-11.181, 10.193, 7.95], [-9.122, 7.135, 7.95], [-7.062, 4.077, 7.95], [-5.002, 1.019, 7.95], [-14.124, 8.154, 7.95], [-12.064, 5.096, 7.95], [-10.004, 2.039, 7.95], [-6.62, 6.625, 7.014], [-4.561, 3.568, 7.014], [-2.501, 0.51, 7.014], [-3.678, 8.664, 7.014], [-11.622, 7.645, 7.014], [-9.563, 4.587, 7.014], [-7.503, 1.529, 7.014], [-8.68, 9.683, 7.014], [-1.618, 5.606, 7.014], [-12.505, 2.548, 7.014], [-13.682, 10.702, 7.014]]}}], "notes_on_the_results": {"notes": ["the sheet is polar, so its ionisation energy and affinity are those of the side that faces the contact; on the free sheet's far side the vacuum level differs from that side's by −0.74 eV, in r²SCAN"]}, "run_times": ["starting structure from the learned potential PET-MAD (180 atoms): 60 s on 16 vCPUs (AMD EPYC).", "r²SCAN+rVV10 relaxation in our DFT code (180 atoms): 888 s on 60 vCPUs (AMD EPYC).", "r²SCAN+rVV10 single point in our DFT code (180 atoms): 424 s on 60 vCPUs (Intel Xeon).", "r²SCAN+rVV10 single points on the whole and its two parts in our DFT code (180 atoms): 265 s on 60 vCPUs (AMD EPYC)."]}